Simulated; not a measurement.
{"formula": "Cr4ZnGeC2", "space_group": "P-6m2", "property": "magnetic moments under pressure", "method": {"name": "r²SCAN, from cells of slightly less and more volume with the shape and atoms relaxed, at 0 K", "program": "dft", "known_error": "In our tests of r²SCAN on three strongly magnetic metals, the net moment's fall with pressure was within 12% of the measured one in two of them, but three times too small in YFe₂, and in 29 crystals whose d ln m/d ln V was 1 or more, another meta-GGA found no magnetic order in half, and typically differed by a factor of two in the rest."}, "notes": ["r²SCAN can give V, Cr or Mn moments that are too large, or that the real metal lacks, and may then make it far too soft. In one test, on ten metals in which a third or more of the atoms were of those elements and had at least 1 μB, three bulk moduli were 24 to 43% below the measured ones, and the rest within 18%.", "The remaining notes are on the crystal's structure and ground state.", "r²SCAN puts the magnetic metals Cr, Fe and Co too low in energy beside many of their compounds, so one that has been made can seem unstable, most of all where that element is among its competing phases.", "r²SCAN can give a metal moments that are too large, or that the real one lacks, and can choose the wrong order."], "structure": {"cell": {"a": 2.988, "c": 12.426}, "sites": [["Cr", "2g", 0, 0, 0.3383], ["Cr", "2h", "1/3", "2/3", 0.1721], ["Zn", "1a", 0, 0, 0], ["Ge", "1d", "1/3", "2/3", 0.5], ["C", "2i", "2/3", "1/3", 0.2554]], "relaxed_in": "r²SCAN", "starting_structure": "a calculated one from the Open Quantum Materials Database"}, "values": {"log_moment_slope_with_log_volume": 1.36, "hydrostatic_bulk_modulus_GPa": 122}, "ground_state": {"method": "r²SCAN", "program": "dft", "energy_above_hull_meV_per_atom": 47, "magnetic_order": "ferrimagnetic"}, "notes_on_the_results": {"notes": ["With 2% less and more volume (steps of 0.02 in ln V), and the shape and atoms relaxed, in the same magnetic order, the pressure changes by +2.57 and −2.32 GPa, which is a bulk modulus of 122 GPa. Each 1% of volume changes a by 0.30% and c by 0.40%.", "The integral of the spin density's size, which is 1.27 μB per atom, changes by −2.82% when squeezed and by +2.61% when stretched, so d ln m/d ln V is 1.36. The net moment changes by +0.109 and −0.115 μB per formula unit."]}, "run_times": {"this_property": ["r²SCAN relaxation in a fixed cell, 5 runs (8 atoms, 1,156 k-points, spin-polarised): from 18 s to 71 s (both of those: 4 steps) on 16 vCPUs, summing to 2.8 min."]}}